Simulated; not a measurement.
{"film": "amorphous In–Ga–Zn oxide (In:Ga:Zn = 3:1:1)", "defect": "one added F", "series": "Added F atoms in amorphous In–Ga–Zn oxide (In:Ga:Zn = 3:1:1), from site to site", "method": "Plane-wave PAW DFT in our DFT code, at the one k-point (¼, ¼, ¼) and at the film's own fixed lattice. r²SCAN found the structures, with the middle of a smooth cutoff at 330 eV in the searches and then at 540 eV. HSE06, DD-PBE0 and HISS are single points at those structures, at 510 eV. DD-PBE0 has 1/ε∞ = 0.26 of exact exchange, by the film's calculated ε∞, and HISS is a double range-separated hybrid. An even number of electrons was relaxed without spin, and then tested for a lower magnetic state in r²SCAN, but not in the hybrids. \"HSE06, relaxed\" is no single point, but has each structure converged again in HSE06. At each charge DFT relaxed starting structures about the site. Where a first round of those gave a form of the wanted sort, with an even number of electrons, a learned potential proposed more. The lowest form of that sort was taken, which needn't be the lowest in the cell. Where hops were searched, it then settled, step by step, into any lower minimum that it reaches with its charge kept, either over less than 0.2 eV or, if that minimum is no hop away, by a way no higher than its lowest hop. The film wasn't annealed about it. Only the ion F⁻ was searched, between the film's atoms or in the place of an O that it pushes out. The first starts lay within about 3.5 Å of the chosen O, and were followed wherever they relaxed to. A formation energy has the Fermi level at the same method's conduction edge, counts F from ½F₂ at rest, and has Kumagai and Oba's correction for a charge's images. The edges are from a 2×2×2 mesh through Γ. Electrons that spread over more than a quarter of the atoms are the band's, and give no value. Atoms' charges and spins, lengths and harmonic wavenumbers are r²SCAN's, the last with all but the defect's own atoms held. A free energy adds the ideal gases, those atoms' modes and an O₂'s spin states, less the chosen O's three modes for each O of the film that those atoms include or replace, and no other change in the film's vibrations or edges. To see whether the glass itself had relaxed, each of r²SCAN's forms was undone and relaxed, which can miss a gain. A form one hop away wasn't, and may include one. It's the end of a hop that was recorded, and others may end lower. In, Ga and Zn count as bonded to O, F or N within 2.65, 2.35 and 2.5 Å, and to Cl within 0.35 more. Two anions are bonded within 2.1 Å, or 2.3 with Cl. A metal's count of O leaves out an added O₂. Its bond to O is broken or made if it passes that length by 0.15 Å on both sides. Coordinates are in Å from the middle of the defect's anions, or from the O that has most of a lone hole, as are a form's distances to the chosen site and to other forms. The film's change leaves out any atom that is added or taken out, with its bonds.", "film's_making": "The film is modelled by 8 cubic, periodic and stoichiometric cells of 168 atoms, with no surface and no hydrogen of their own. A learned potential cooled each from a melt, at 10 K/ps from 1,900 to 700 K, at no pressure. r²SCAN relaxed the cells to zero pressure, though a cube keeps a shear stress of about 1 GPa, and aged them: it put a vacancy (neutral, and +2) or a proton at each O, or a hydride beside each metal atom, relaxed, undid that and relaxed again, and kept any form that was over 0.04 eV lower with no O–O or metal–metal bond. A wider search can still find lower ones. A sputtered or ALD film isn't made so, and its structure may differ.", "known_errors": "At 30 sites of ten such defects in three compositions, r²SCAN's search was repeated with up to twice the starts and other random shakes. Of their 55 forms, 51 kept their energy within 0.05 eV. The other four differed by 0.3 to 0.5 eV (20 to 35% of r²SCAN's mean gap), two each way, so a search can miss a lower form. In cells four times as large, relaxed again in r²SCAN at the lower cutoff and with no new search, 55 formation energies moved by 0.13 eV, and 39 levels by 0.12 (root mean squares; both about 9% of that gap). Those of charged added O, of two holes and of two trapped electrons moved by up to 0.5. At the same structures, 16 r²SCAN levels differed in VASP by 0.04 eV, and 47 formation energies by 0.08 (root mean squares; 3 and 6% of that gap).", "lab_check": "No energy or level of this defect in an amorphous film was compared with a measurement, so those and their trends with composition are unchecked. In crystals, the enthalpies of making ZnF₂ and GaF₃ from their metals' oxides and F₂, with O₂ given off, were compared with measured ones, at 298 K and with r²SCAN's harmonic modes. HSE06's were 2.5% off (0.05 eV for each F; a root mean square), within our bar of 0.2 eV, r²SCAN's and DD-PBE0's 3%, and HISS's 6%. HSE06's gap of amorphous InGaZnO₄ is 21% under measured ones, and DD-PBE0's and HISS's are 8 to 9% over.", "cell": {"atoms": "In42 Ga14 Zn14 O98", "side_Å": 12.91, "film's_density_g/cm³": 6.27}, "site": "cell 7, site 113, an O that was chosen at random, apart from its cell's others", "cell's_gap_eV": {"r²SCAN": 1.14, "HSE06": 2.19, "DD-PBE0": 2.97, "HISS": 3.07, "HSE06, relaxed": 2.24}, "calculated_static_permittivity_in_the_correction": 13.9, "charges": [{"charge": "−1", "starting_structures": "45", "it_is": "a fluoride ion", "its_anions": [{"atom": "F", "its_metals_(and_how_many_O_each_has)": "In at 2.11 Å (4 O), In at 2.24 Å (5 O)", "Bader_charge_e": -0.79}], "from_the_chosen_site_Å": 4.65, "film's_change": {"furthest_move": "O by 1.27 Å", "move_over_0.5_Å": "1 O and 1 In", "bonds_broken": "4 In–O", "bonds_made": "1 In–O"}, "atoms_within_3.5_Å_xyz": "F 0.00 0.00 0.00; In -1.59 0.98 0.98; In 0.75 1.66 -1.31; Ga -1.54 -1.78 -0.76; O 2.18 0.12 -1.53; O -2.62 -0.22 -0.64; O -1.35 -2.13 1.03; O -0.78 2.64 -0.06; O 2.12 -1.76 0.96; O -0.38 -1.94 -2.15; O -0.89 1.01 -2.64; Ga 0.53 -2.73 1.31; Ga 2.73 -1.40 -0.73; O -1.31 0.50 2.90", "its_own_atoms'_wavenumbers_cm⁻¹": [406, 294, 172], "formation_energy_eV": {"r²SCAN": -2.91, "HSE06": -2.92, "DD-PBE0": -3.29, "HISS": -3.66, "HSE06, relaxed": -2.93}, "of_which_the_images'_correction_in_r²SCAN_eV": 0.05, "to_add_for_a_free_energy_eV": {"against": "1 bar of F₂", "100 °C": 0.33}}], "notes": ["At charge −1, this is the form into which it settled while its hops were searched, 0.11 eV under the first search's lowest in r²SCAN."], "note_on_the_runs": "A run of rough relaxations has up to four, with the time of all and the steps of the longest.", "run_times": ["rough r²SCAN relaxations of a search, in our DFT code, 14 runs (168 to 169 atoms): 121 to 1,433 s each on 4 vCPUs (AMD EPYC, Intel Xeon).", "relaxations with a learned potential, and not DFT (169 atoms): 8 s on one shared H100.", "r²SCAN relaxation and single point, in our DFT code, 2 runs (169 atoms): 212 to 511 s each on 8 vCPUs (AMD EPYC, Intel Xeon).", "single points in HSE06, DD-PBE0, HISS, with the search for lower states, in our DFT code, 2 runs (169 atoms): 49 to 59 s each on one H100.", "HSE06 relaxation and single point, in our DFT code, 2 runs (169 atoms): 24 to 25 s each on one H100.", "r²SCAN force constants by finite differences, in our DFT code, 3 runs (168 to 169 atoms): 272 to 287 s each on 8 vCPUs (Intel Xeon).", "the molecule F₂ in each method, with its modes, in our DFT code (2 atoms): 148 s on 8 vCPUs (AMD EPYC).", "rough r²SCAN relaxations of a search, in our DFT code (168 atoms): 50 s on 8 vCPUs (AMD EPYC).", "r²SCAN relaxation and single point, in our DFT code (168 atoms): 13 s on one H200.", "single points in HSE06, DD-PBE0, HISS, with the search for lower states, in our DFT code (168 atoms): 40 s on one H200.", "HSE06 relaxation and single point, in our DFT code (168 atoms): 31 s on one H200.", "single points in r²SCAN, HSE06, DD-PBE0, HISS, with the search for lower states, in our DFT code (168 atoms): 127 s on one H200.", "single points in HSE06, with the search for lower states, in our DFT code (168 atoms): 43 s on one H200."]}